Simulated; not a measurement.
{"formula": "MnSnRuO6", "space_group": "P4_2nm", "property": "magnetic ground state among collinear orders", "method": {"name": "r²SCAN+U (U = 1.7 eV on Mn)", "program": "dft", "known_error": "On oxides and halides with a U in our tests, it told rightly whether a magnet has a net moment or is an antiferromagnet in 158 of 184, missed measured ordered moments by 0.3 μB on average, and gave an order to 10 of 11 that really have none. Its competing phases and elements may have used one too. Put on one zero, their energies agreed within 0.13 meV per atom in nine of ten, but about one magnetic run in fifty ended in another state."}, "notes": ["The moments are spins alone, and a site's is that within a sphere whose radius is about 0.4 of its atom's shortest bond. That holds only a third to three quarters of a 4d or 5d ion's spin.", "A label such as O1 counts that element's sites, in the structure's order.", "The values with spin–orbit coupling rest on a further run, with no atom moved and the spins started along c. All the others leave it out.", "The magnetic orders were compared without spin–orbit coupling, which is strong on Ru, and can change which is lowest."], "caution": "Some of these results are doubtful; see the notes after them.", "structure": {"cell": {"a": 4.574, "c": 9.219}, "sites": [["Mn", "2a", 0, 0, 0], ["Sn", "2a", 0, 0, 0.3329], ["Ru", "2a", 0, 0, 0.6663], ["O", "4c", 0.1839, 0.1839, 0.8387], ["O", "4c", 0.2007, 0.2007, 0.5031], ["O", "4c", 0.1961, 0.1961, 0.1583]], "relaxed_in": "r²SCAN+U (U = 1.7 eV on Mn)", "starting_structure": "a calculated one from the Alexandria database"}, "values": {"magnetic_order": "ferrimagnetic", "kind_of_order_is_decided_in_this_method": true, "net_moment_μB_per_formula_unit": 1.0, "magnetisation_T": 0.12, "site_moments_μB": {"Mn": 2.75, "Ru": -1.17, "O1": -0.09, "O2": -0.09, "O3": -0.09}, "with_spin_orbit": {"sizes_of_spin_moments_μB": {"Mn": 2.75, "Ru": 1.17}, "net_spin_moment_μB_per_formula_unit": 1.01}, "without_it_on_the_same_k_points": {"sizes_of_spin_moments_μB": {"Mn": 2.75, "Ru": 1.17}, "net_spin_moment_μB_per_formula_unit": 1.0}, "list_of_orders": [{"order": "the ground state's order (spins opposed in all of the Mn–Ru pairs at 3.07 Å, all at 3.58 Å and none of the Mn–Mn pairs at 4.57 Å)", "energy_meV_per_magnetic_atom": -88}, {"order": "spins opposed in all of the Mn–Ru pairs at 3.07 Å, half at 3.58 Å and all of the Mn–Mn pairs at 4.57 Å", "energy_meV_per_magnetic_atom": -73}, {"order": "spins opposed in all of the Mn–Ru pairs at 3.07 Å, half at 3.58 Å and half of the Mn–Mn pairs at 4.57 Å", "energy_meV_per_magnetic_atom": -63}, {"order": "parallel spins", "energy_meV_per_magnetic_atom": 0}]}, "ground_state": {"method": "r²SCAN+U", "program": "dft", "energy_above_hull_meV_per_atom": 46}, "notes_on_the_results": {"notes": ["By their coarse meshes of k-points, the list's energies can be several meV off.", "Spins are opposed in all of the Mn–Ru pairs at 3.08 Å and in all at 3.58 Å.", "This is the lowest state found from 20 collinear starts. The list's distances and energies, per Mn or Ru atom, are from rougher runs with fewer k-points, on the structure relaxed from parallel spins. With the two compared states relaxed and with the full k-points, this state lies 93 meV per Mn or Ru atom below parallel spins. The list leaves out further states, from −61 up.", "The electrons with a U may settle in several states, and this is the lowest that a search found in this cell.", "The crystal has moments on Ru, which has no U, and in our tests on such compounds so narrow a gap in r²SCAN+U was typically a seventh of HSE06's."]}}